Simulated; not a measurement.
{"material": "amorphous Pd₈₁Si₁₄Cu₅", "nominal_atomic_percent": {"Cu": 5.0, "Pd": 81.0, "Si": 14.0}, "how_its_cells_were_made": "The learned potential PET-MAD-S 1.6 cooled 6 melts of about 100 atoms (starting temperature 1800 to 1900 K) at 20 to 21 K/ps, with its pressure corrected to DFT's, to 45% of their starting temperature, and then to 300 K in a few ps. VASP, in r²SCAN at one k-point, without spin, then relaxed each glass's atoms and volume at 0 K. So fast a quench leaves more disorder than a real glass has, and the composition may really crystallise or unmix.", "cells": 6, "density": {"method": "The volume that VASP's r²SCAN gave after the learned potential's quench.", "known_error": "Against 31 measured amorphous metals it was 3% high on average, and its root-mean-square error in a change was 9%.", "g_per_cm3": 10.5}, "resistivity": {"method": "Calculated by the Kubo–Greenwood formula, in r²SCAN without spin, by our plane-wave PAW DFT code, at 500 eV on a shifted 3×3×3 mesh. The formula's delta function is broadened to a half-width of 0.1 eV at 1/e of its height. The cells' conductivities are averaged over the axes and then over the cells. The structure is VASP's relaxed one, with no thermal motion, so the temperature enters only by the Fermi function. Spin–orbit coupling, localisation beyond the cell, and a real sample's impurities, voids and surfaces are left out.", "known_error": "It narrowly missed our bar on 93 measured amorphous metals with under 40% of Mn, Fe and Co. It was about 10% low on average, and the root-mean-square error of the logarithm was 26% (32% among films), against 53% for one constant. By a split made afterwards, the 71 that are based on transition metals give 21% against 28%, with 83% of clearly different pairs in the right order, where our bar is 85%. All ten that measure over 300 µΩ cm came out at 0.4 to 0.7 of that. Only one of the 93 held nitrogen, and none was a boride or phosphide of an early transition metal.", "numerical_tests": "In tests on other cells, a 4×4×4 mesh moved seven resistivities by −2 to +7%. In PBEsol, 200 atoms moved three glasses' by about 1%, and raised a better conductor's by 19%. Our own sum on VASP's matrix elements agreed within 3% in three cells, in r²SCAN and PBEsol.", "cautions": ["Some of these results are doubtful; see the notes after them."], "at_300_k_microohm_cm": 82.2, "its_standard_error_over_the_cells": 1.0, "by_cell_microohm_cm": {"1": 80.1, "2": 78.3, "3": 83.0, "4": 83.3, "5": 86.4, "6": 82.7}, "at_other_broadenings_microohm_cm": {"0.05 eV": 76.7, "0.2 eV": 101.0, "0.4 eV": 136.0}, "notes_on_the_results": {"cautions": ["In cells 1, 2, 4, 5 and 6, the program found no broadening at which the conductivity is level at 300 K.", "Halving or doubling the broadening changes it by over a fifth, so it isn't converged.", "Among the 16 checked alloys that were calculated at under 100 µΩ cm, one constant did nearly as well as this method (27% against 24%), and so good a conductor can need a larger cell."]}}, "thermal_conductivity": {"method": "The electrons' part is from the same Kubo–Greenwood sums, in r²SCAN without spin, by our plane-wave PAW DFT code. The vibrations' part is by the harmonic theory of Allen and Feldman, in r²SCAN without spin, by our plane-wave PAW DFT code. That relaxed the atoms of cells 1 and 2 again, and found the force constants by perturbation theory, at 500 eV and Γ with the levels smeared by 0.2 eV. They were interpolated to 4×4×4 wavevectors, and the theory's delta function was given a standard deviation of 0.46 to 0.48 meV. The structure is frozen at every temperature. Anharmonicity and the long free paths of sound waves are left out.", "known_error": "It failed our check on 17 totals from laboratories, with a root-mean-square error of the logarithm of 44%, against 42% for a guess from one resistivity for all. Without one paper's three Fe–Sn films, whose values are indirect, those are 27 and 39%. By a split made afterwards, the seven non-magnetic ones, all bulk glasses of Zr or Pd, give 9 and 15%, but are too few to judge by. The electrons' part has the resistivity's error. In five non-magnetic glasses the vibrations' part was 0.4 to 0.8 of what the measured total leaves after the Wiedemann–Franz law. Only room temperature was compared.", "total_at_300_k_w_per_m_k": 9.32, "electrons_part_at_300_k_w_per_m_k": 8.65, "their_lorenz_number_v2_per_k2": 2.37e-08, "vibrations_part_at_300_k_w_per_m_k": 0.66, "total_by_temperature_w_per_m_k": {"100 K": 3.52, "150 K": 5.05, "200 K": 6.5, "250 K": 7.92, "300 K": 9.32, "400 K": 12.1, "500 K": 14.8, "600 K": 17.5}}, "thermopower": {"method": "The same Kubo–Greenwood sums, in r²SCAN without spin, by our plane-wave PAW DFT code.", "known_error": "It isn't converged in the mesh or the broadening, and halving or doubling that flipped its sign in about a third of 270 alloys. In three papers' nine glasses, eight of them based on Ca or Ga, its sign was right, and its root-mean-square error was 4 µV/K, against 6 for guessing zero. It didn't follow their changes with composition.", "at_300_k_microvolt_per_k": 0.7, "its_standard_error_over_the_cells": 1.0, "at_other_broadenings_microvolt_per_k": {"0.05 eV": -0.3, "0.2 eV": -0.9}}, "density_of_states": {"method": "Our sums over the same levels, in r²SCAN without spin, by our plane-wave PAW DFT code, each broadened by exp(−x²/s²) with s = 0.15 eV, and counting both spins.", "known_error": "It wasn't checked against measurements. A measured Sommerfeld coefficient is larger than the bare one, by the electrons' coupling to vibrations and spins.", "at_the_fermi_level_per_ev_and_atom": 0.48, "bare_sommerfeld_coefficient_mj_per_k2_and_mole_of_atoms": 1.1, "by_depth_below_the_fermi_level_per_ev_and_atom": {"0.5 eV": 1.46, "1 eV": 1.77, "1.5 eV": 1.76, "2 eV": 1.77, "2.5 eV": 1.81, "3 eV": 1.79, "3.5 eV": 1.81, "4 eV": 1.8, "4.5 eV": 1.53, "5 eV": 0.75, "5.5 eV": 0.7, "6 eV": 0.53, "6.5 eV": 0.13, "7 eV": 0.0, "7.5 eV": 0.0, "8 eV": 0.0}}, "thermodynamics": {"method": "Our harmonic sums over the modes of cells 1 and 2, in r²SCAN without spin, by our plane-wave PAW DFT code, at constant volume and with no part for electrons or spins.", "known_error": "They weren't checked against measurements. They leave out anharmonicity, expansion, the glass transition and the configurational entropy.", "heat_capacity_j_per_g_k": {"100 K": 0.179, "150 K": 0.218, "200 K": 0.236, "250 K": 0.246, "300 K": 0.252, "400 K": 0.259, "500 K": 0.262, "600 K": 0.264}, "vibrational_entropy_at_300_k_j_per_k_and_mole_of_atoms": 36.8, "zero_point_energy_mev_per_atom": 29.1}, "run_times": ["r²SCAN ground state and Kubo–Greenwood sums in our DFT code, 6 runs (97 to 102 atoms): 212 to 330 s each on 16 vCPUs (AMD EPYC).", "r²SCAN relaxation, perturbation theory and Allen–Feldman sums in our DFT code, 2 runs (97 to 102 atoms): 812 to 938 s each on 16 vCPUs (AMD EPYC)."]}